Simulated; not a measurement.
{"formula": "In2SnO5", "space_group": "Cmcm", "property": "point defect", "of": {"defect": "interstitial H"}, "method": {"name": "r²SCAN supercell at one k-point, searched from several starting structures in PBEsol, corrected for its size, and set against HSE06's band edges", "program": "VASP 6.6.1, with our DFT code for the band edges and the permittivity, and pydefect 0.10.1 for the correction", "known_error": "Hydrogen's levels were 0.07 eV from measured ones on average in eight semiconductors; formation energies were 0.5 eV off for Schottky and Frenkel pairs, nearly all in halides, and a like calculation of neutral oxygen vacancies was 0.8 eV off."}, "notes": ["Charges from +1 to −1 were calculated, in a supercell of 80 atoms whose images lie 10.5 Å apart. There, at one mean-value k-point, away from Γ, VASP relaxed eleven defect structures with PBEsol, and then, with r²SCAN, the best at each charge that the defect held. A relaxation stops, often at its first step in the second functional, once it is predicted to gain under 4 meV more in the first or 8 meV in the second, and that gain is counted. One that runs out of steps may have up to 50 meV left. The size correction (after Kumagai and Oba) uses a static permittivity of 8.4 to 12.8 by axis.", "Only its likeliest places were calculated, so a lower one may have been missed. Only the nearest neighbours are listed, so longer bonds may be left out. HSE06 often makes so wide a gap too narrow, by a few tenths of an eV or, in the widest, by over 2 eV, so levels may lie further from one edge or both than is given, and one just inside the true gap may be missed. The edges' error also passes into the formation energies of charged states, and of those with a shallow or localised carrier.", "The remaining notes are on the crystal's structure and ground state.", "The gap of an oxide of Zn, Cd, In or tetravalent Sn in r²SCAN is often half the real one."], "caution": "Some of these results are doubtful; see the notes after them.", "values": {"host_band_gap_eV": 2.92, "stable_charges": [1, 0], "transition_levels": [{"charges": "+1/0", "above_valence_band_eV": 2.89, "below_conduction_band_eV": 0.03, "kind": "shallow donor"}], "formation_energy_with_fermi_level_at_valence_band_top_eV": {"+1": -2.3, "0": 0.59}, "formation_energy_with_fermi_level_in_mid_gap_eV": -0.84, "growth_for_these_energies": {"favours_the_defect": "most", "chemical_potentials_from_elements_at_0_K_eV": {"H": -0.71}, "in_equilibrium_with": ["H₂ gas at 1000 K and 1 bar"]}}, "structure": {"cell": {"a": 4.019, "b": 10.726, "c": 10.5}, "sites": [["Sn", "4c", 0, 0.182, 0.25], ["In", "8f", 0, 0.1379, 0.5668], ["O", "4c", 0, 0.7451, 0.25], ["O", "8f", 0, 0.0503, 0.1158], ["O", "8f", 0, 0.2995, 0.0866]], "relaxed_in": "r²SCAN", "starting_structure": "a guess, made by putting other elements into a known structure and scaling its cell"}, "ground_state": {"method": "r²SCAN", "program": "our DFT code", "energy_above_hull_meV_per_atom": 58, "magnetic_order": "none"}, "notes_on_the_results": {"notes": ["Aligned by the mean electrostatic potential, HSE06's valence-band top lies 0.70 eV below r²SCAN's, and its conduction-band bottom 0.23 eV above r²SCAN's, whose gap is 2.00 eV with the supercell's settings. These values leave out spin–orbit coupling, which hardly changes the ground state's gap. Unless it is said below, a deep level stays put while those edges move, so its depth changes by that edge's shift.", "The level (+1/0) is shallow: no deeper state of its electron was found by a search that began in PBEsol, and a hydrogen-like model with a calculated band mass of 0.24 free-electron masses binds it by roughly 0.031 eV.", "At a charge of +1, it has 1 O at 1.00 Å.", "With the Fermi level at the valence-band top, the formation energy is 5.87 eV at a charge of −1. By these runs that charge is never stable, and in a larger cell the defect may not keep it.", "H₂ is taken as no richer than at 1000 K and 1 bar, and all else is at 0 K. Steam and hydrogen's other gaseous compounds are counted only as solids at 0 K, so in a crystal that hydrogen reduces easily the true formation energy is higher. With the Fermi level less than 2.30 eV above the valence-band top its energy is below zero, so it would form until it had pushed the Fermi level back."]}, "run_times": {"this_property": ["Our DFT code, r²SCAN single point (16 atoms, 48 k-points): 8 s on 4 vCPUs (AMD EPYC).", "Our DFT code, HSE06 single point with band energies (16 atoms, 81 k-points, bands at 3 k-points): 2.0 min on 16 vCPUs (AMD EPYC).", "Our DFT code, r²SCAN single point with band energies (16 atoms, 96 k-points, bands at 4 k-points): 9 s on 4 vCPUs (AMD EPYC).", "Our DFT code, r²SCAN DFPT Γ-point phonons, permittivity and Born charges with their ground state (16 atoms, 80 k-points, further k-points of its own for the field's response): 72 s on 16 vCPUs (AMD EPYC).", "pydefect, finite-size charge corrections, 12 runs: 2 to 3 s each on 4 vCPUs (AMD EPYC), summing to 33 s.", "Its runs, timed or not, include those on the perfect crystal, and any on an element, but not those behind its hull of competing phases."]}}